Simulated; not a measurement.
{"formula": "LaCuAsP", "space_group": "Imm2", "property": "plasma frequency and Fermi velocity", "method": {"name": "r²SCAN", "program": "The DFT code and BoltzTraP2 26.3.1", "known_error": "In our tests on 28 metals, its plasma frequencies missed the measured ones by 13% in the median and were mostly too high, most of all in the magnets Fe and FeSn, at 1.7 and 2.6 times the measured."}, "notes": ["BoltzTraP2 interpolated the bands from 7406 irreducible k-points. The sums over the Fermi surface are at 300 K, without spin–orbit coupling. The plasma frequency is Drude's, unscreened. All electrons are taken to have one mean free path λ, which isn't calculated. Correlations that make electrons heavier are left out."], "values": {"plasma_frequency_eV": 2.74, "rms_fermi_velocity_1e5_m_per_s": 5.41, "resistivity_times_mean_free_path_1e-16_ohm_m2": 36.4, "lowest_plasma_frequency_eV": 2.44, "highest_plasma_frequency_eV": 2.91, "resistivity_times_mean_free_path_along_best_axis_1e-16_ohm_m2": 33.7, "resistivity_times_mean_free_path_along_worst_axis_1e-16_ohm_m2": 43.2}, "structure": {"cell": {"a": 4.07, "b": 4.213, "c": 9.532}, "sites": [["La", "2a", 0, 0, 0], ["Cu", "2b", 0, 0.5, 0.2403], ["As", "2a", 0, 0, 0.3711], ["P", "2a", 0, 0, 0.6189]], "relaxed_in": "r²SCAN", "starting_structure": "a calculated one from the Alexandria database"}, "ground_state": {"method": "r²SCAN", "program": "dft", "energy_above_hull_meV_per_atom": 62, "magnetic_order": "none"}, "notes_on_the_results": {"notes": ["The plasma frequency is 2.91 eV along a, 2.85 along b and 2.44 along c, with a root mean square of 2.74. On their own k-mesh, these sums have 0.20 states per eV and atom at the Fermi level.", "The resistivity times λ is 33.7 × 10⁻¹⁶ Ω m² along b, 33.9 along a and 43.2 along c, with a harmonic mean of 36.4."]}, "run_times": {"this_property": ["r²SCAN single point with band energies, 6 runs (4 atoms, 576 k-points): from 18 s (bands at 152 k-points) to 35 s (bands at 320 k-points) on 4 vCPUs (Intel Xeon), summing to 2.9 min.", "r²SCAN single point with band energies, 5 runs (4 atoms, 576 k-points): from 14 s (bands at 1,024 k-points) to 31 s (bands at 2,469 k-points) on 16 vCPUs (Intel Xeon), summing to 1.9 min.", "BoltzTraP2, band interpolation and Boltzmann transport, 4 runs (4 atoms, 3 bands): from 6 s (408 irreducible k-points) to 55 s (2,921 irreducible k-points) on 4 vCPUs (AMD EPYC), summing to 79 s.", "BoltzTraP2, band interpolation and Boltzmann transport (4 atoms, 3 bands, 7,406 irreducible k-points): 2.7 min on 32 vCPUs (AMD EPYC).", "Together these used 2.2 vCPU-hours."]}}